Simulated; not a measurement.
{"formula": "KCuHgS2", "space_group": "P2/c", "property": "spin–orbit splittings at the band edges", "method": {"name": "r²SCAN with spin–orbit coupling", "program": "dft", "known_error": "In our tests on 11 semiconductors with no atom heavier than tellurium, r²SCAN's split-off energies were typically 5% under the measured ones (in Carrier and Wei, arXiv:cond-mat/0403409), while its gaps are usually too narrow, and its spin splittings have had only one test against measurement (Sakano et al., arXiv:1205.3005)."}, "notes": ["The bands, and so the gap, were made self-consistent with spin–orbit coupling, with no atom moved.", "The crystal has an inversion, which with time reversal keeps every level twofold, so no band's spins are split.", "Coordinates of k are in the reciprocal axes of the conventional cell.", "The remaining notes are on the crystal's structure and ground state.", "r²SCAN+rVV10 puts Cu's and Ag's filled d levels too high, so such a compound's gap is typically 0.6 to 1.1 eV too narrow, and can close."], "values": {"r²SCAN_gap_without_the_coupling_eV": 1.77, "r²SCAN_gap_with_the_coupling_eV": 1.76, "valence_top_at": "zone-boundary point k = (0.5, 0.5, 0)", "conduction_bottom_at": "Γ", "valence_spin_splitting_meV": 0, "valence_spin_splitting_coefficient_α_eV_Å": 0, "conduction_spin_splitting_meV": 0, "conduction_spin_splitting_coefficient_α_eV_Å": 0}, "structure": {"cell": {"a": 6.99, "b": 4.952, "c": 7.25, "beta": 104.4}, "sites": [["K", "2e", 0, 0.2788, 0.25], ["Cu", "2b", 0.5, 0.5, 0], ["Hg", "2f", 0.5, 0.9574, 0.25], ["S", "4g", 0.2651, 0.2162, 0.9543]], "relaxed_in": "r²SCAN+rVV10", "starting_structure": "a calculated one from the Alexandria database"}, "ground_state": {"method": "r²SCAN+rVV10", "program": "dft", "energy_above_hull_meV_per_atom": 49, "magnetic_order": "none"}, "notes_on_the_results": {"notes": ["Without the coupling, neither edge is a threefold level that lies clear of the other bands, so no split-off energy is given."]}, "run_times": {"this_property": ["r²SCAN single point, 2 runs (10 atoms): 11 s (40 k-points) and 27 s (150 k-points) on 4 vCPUs (Intel Xeon).", "r²SCAN single point with band energies (10 atoms, 40 k-points, bands at 96 k-points): 15 s on 16 vCPUs (Intel Xeon).", "r²SCAN single point with band energies (10 atoms, 40 k-points, bands at 30 k-points): 19 s on 4 vCPUs (Intel Xeon).", "r²SCAN+SOC single point with band energies (10 atoms, 40 k-points, with a search for the band edges over many further k-points): 19 s on 16 vCPUs (Intel Xeon).", "Together these used 13 vCPU-minutes."]}}